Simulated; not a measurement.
{"formula": "Na6AgBr8", "space_group": "Fm-3m", "property": "plasma frequency and Fermi velocity", "method": {"name": "r²SCAN+rVV10", "program": "The DFT code and BoltzTraP2 26.3.1", "known_error": "In our tests on 28 metals, its plasma frequencies missed the measured ones by 13% in the median and were mostly too high, most of all in the magnets Fe and FeSn, at 1.7 and 2.6 times the measured."}, "notes": ["BoltzTraP2 interpolated the bands from 56 irreducible k-points. The sums over the Fermi surface are at 300 K, without spin–orbit coupling. The plasma frequency is Drude's, unscreened. All electrons are taken to have one mean free path λ, which isn't calculated. Correlations that make electrons heavier are left out.", "These are the figures of the magnetic order that is given, and can change much with that order.", "The remaining notes are on the crystal's structure and ground state.", "Without a U, r²SCAN+rVV10 can turn an insulating oxide or halide with moments into a metal.", "r²SCAN+rVV10 can give a metal moments that are too large, or that the real one lacks, and can choose the wrong order."], "caution": "The crystal's structure or ground state is in some doubt; see the notes after the results.", "values": {"plasma_frequency_eV": 0.74, "rms_fermi_velocity_1e5_m_per_s": 1.17, "resistivity_times_mean_free_path_1e-16_ohm_m2": 118, "spin_polarisation_of_current_percent": -100}, "structure": {"cell": {"a": 11.696}, "sites": [["Na", "24d", 0, 0.25, 0.25], ["Ag", "4a", 0, 0, 0], ["Br", "8c", 0.25, 0.25, 0.25], ["Br", "24e", 0.2378, 0, 0]], "relaxed_in": "r²SCAN+rVV10", "starting_structure": "a calculated one from the Alexandria database"}, "ground_state": {"method": "r²SCAN+rVV10", "program": "dft", "energy_above_hull_meV_per_atom": 24, "magnetic_order": "ferromagnetic"}, "notes_on_the_results": {"notes": ["The mean plasma frequency is 0.01 eV for the majority spin and 0.74 eV for the minority spin, which add in squares. In these sums the two spins have 0.00 and 0.40 states per eV and atom. With one relaxation time, the current's spin polarisation is 100%, in favour of the minority spin.", "The remaining notes are on the crystal's structure and ground state.", "The Ag ions lie on a symmetry axis and, by a rough count from the net moment, may have their d level partly filled. Uniform strains that split it led to no clearly lower state, but no run started from a Jahn–Teller distortion that alternates from ion to ion. So r²SCAN+rVV10 could have missed a gap that needs such a distortion, or an order of the orbitals or charges.", "The ground state's Fermi level lies about 0.2 eV below a gap of about 3.7 eV, with 1 hole between them for every 15 atoms."]}, "run_times": {"this_property": ["r²SCAN+rVV10 single point with band energies, 5 runs (15 atoms, 8×8×8 k-mesh, spin-polarised): from 24 s (bands at 16 k-points) to 91 s (bands at 320 k-points) on 16 vCPUs (Intel Xeon), summing to 4.3 min.", "BoltzTraP2, band interpolation and Boltzmann transport, 3 runs (15 atoms, 4 bands): from 2 s (56 irreducible k-points) to 3 s (29 irreducible k-points) on 4 vCPUs (AMD EPYC), summing to 8 s.", "Together these used 70 vCPU-minutes."]}}